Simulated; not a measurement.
{"formula": "Y4ZrCu5", "space_group": "P4/mmm", "property": "magnetic ground state among collinear orders", "method": {"name": "r²SCAN", "program": "dft", "known_error": "On metals with no moment on V to Ni or in an f shell in our tests, it told rightly whether a magnet has a net moment or is an antiferromagnet in 4 of 7, gave moments to 7 of 18 that have no magnetic order, and made weak magnets' moments several times too large. Its competing phases and elements may have used any of our builds. Put on one zero, their energies agreed within 0.13 meV per atom in nine of ten, but about one magnetic run in fifty ended in another state."}, "notes": ["The moments are spins alone, and a site's is that within a sphere whose radius is about 0.4 of its atom's shortest bond.", "A label such as Cu2 counts that element's sites, in the structure's order.", "The polarisation is averaged over about 0.1 eV."], "caution": "Some of these results are doubtful; see the notes after them.", "structure": {"cell": {"a": 3.417, "c": 17.169}, "sites": [["Y", "2g", 0, 0, 0.1941], ["Y", "2g", 0, 0, 0.398], ["Zr", "1a", 0, 0, 0], ["Cu", "1d", 0.5, 0.5, 0.5], ["Cu", "2h", 0.5, 0.5, 0.0828], ["Cu", "2h", 0.5, 0.5, 0.2964]], "relaxed_in": "r²SCAN", "starting_structure": "a calculated one from the Alexandria database"}, "values": {"magnetic_order": "ferromagnetic", "kind_of_order_is_decided_in_this_method": false, "net_moment_μB_per_formula_unit": 0.65, "magnetisation_T": 0.038, "site_moments_μB": {"Zr": 0.25, "Cu2": 0.05}, "spin_polarisation_at_fermi_level_percent": 11, "list_of_orders": [{"order": "parallel spins", "energy_meV_per_magnetic_atom": 0}, {"order": "spins opposed in all of the Zr–Zr pairs at 17.17 Å", "energy_meV_per_magnetic_atom": 0.7}, {"order": "no moments", "energy_meV_per_magnetic_atom": 11.3}]}, "ground_state": {"method": "r²SCAN", "program": "dft", "energy_above_hull_meV_per_atom": 39}, "notes_on_the_results": {"notes": ["By their coarse meshes of k-points, the list's energies can be several meV off.", "The magnetic order is undecided, since the lowest states are too close to rank with confidence. One of them has opposed spins and no net moment, and the values are for another. DFT often gives a metal weak moments that the real one lacks, so this one's may not be real.", "This is the lowest state found from eight collinear starts. The list's distances and energies, per Zr, are from rougher runs with fewer k-points, on the structure relaxed from parallel spins. With the full k-points, and relaxed only where that promised a gain, the best other state lies 2.5 meV per Zr higher."]}}